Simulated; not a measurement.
{"formula": "Nd3ReO7", "space_group": "Cmcm", "property": "surface energy and band edges", "of": {"face": "(0 0 1)", "terminations": ["Nd2O3, with 2 O at 1.62 Å beneath it as cut", "2 O, with NdRe at 0.29 Å beneath it as cut"]}, "method": {"name": "r²SCAN on a slab", "program": "our DFT code", "known_error": "We haven't tested such a face's values against measurement."}, "notes": ["The slab was started in the crystal's magnetic order, and no other was tried at the face.", "The moments are sizes, for each element's outermost atoms, however deep those lie. Each is within a sphere whose radius is about 0.4 of its atom's shortest bond, so a change in that bond at the face changes the value by that alone.", "The cut breaks 14.8 Nd–O (2.39 to 2.50 Å) and 2.5 Re–O (2.00 Å) bonds per nm², for the two new faces together.", "The slab's two sides differ, so its energy and stress are their means, and any pair of numbers is in the order of the terminations.", "The slab's atoms weren't shaken in DFT, so any distortion that orders the orbitals at the face may have been missed. In our tests with a U on six faces whose ions have a choice of orbitals, shaking lowered two surface energies, by 12 and 23%.", "Spin–orbit coupling is left out, which can narrow the gap, and move a band edge by tenths of an eV if that has Re character.", "The slab is bare and stoichiometric. A learned potential (PET-OMat) chose its cut and starting positions, from which r²SCAN relaxed it, with its middle held. A reconstruction may have been missed.", "The remaining notes are on the crystal's structure and ground state.", "Nd is calculated as trivalent, with its 4f electrons held in the core, so their moment and levels are left out. Its PAW file is pslibrary's, regenerated with an added f projector that was set by agreement with VASP.", "r²SCAN can choose the wrong magnetic order, or give one to a crystal that really has none."], "caution": "Some of these results are doubtful; see the notes after them.", "values": {"mean_surface_energy_J_per_m2": 1.31, "ionisation_energy_eV": null, "electron_affinity_eV": null, "mean_tensile_surface_stress_averaged_over_directions_N_per_m": -0.8, "outer_atoms_move_out_from_slab_middle_A": [{"Nd": -0.17, "O": -0.05}, {"O": -0.14}], "moment_within_spheres_of_topmost_atoms_μB": [{"Re": 0.85}, {"Re": 0.65}], "their_moment_within_spheres_in_the_crystal_μB": [{"Re": 0.84}, {"Re": 0.84}]}, "structure": {"cell": {"a": 10.906, "b": 7.416, "c": 7.639}, "sites": [["Nd", "4a", 0, 0, 0], ["Nd", "8g", 0.221, 0.3059, 0.25], ["Re", "4b", 0, 0.5, 0], ["O", "4c", 0, 0.4222, 0.25], ["O", "8g", 0.1309, 0.0249, 0.25], ["O", "16h", 0.1253, 0.3154, 0.5383]], "relaxed_in": "r²SCAN", "starting_structure": "a measured one from the Crystallography Open Database", "slab": {"atoms": 66, "thickness_A": 22.9, "surface_cell": {"a": 6.59, "b": 6.59, "gamma": 111.6}}}, "ground_state": {"method": "r²SCAN", "program": "our DFT code", "energy_above_hull_meV_per_atom": 40, "magnetic_order_without_4f_moments": "antiferromagnetic"}, "notes_on_the_results": {"notes": ["Once relaxed, the slab seems to have an electric field inside, which tilts its levels from one face to the other. So its levels are unreliable, and aren't given as values.", "The surface stress isn't converged with thickness: a thinner slab gives -0.3 N/m.", "Another cut of this face gives 1.28 J/m².", "The remaining notes are on the crystal's structure and ground state.", "Without a U, the gap in r²SCAN of a compound with moments on an open d shell can be several times too narrow.", "The ground state leaves out spin–orbit coupling, which is strong on Re, and can change or remove the moments, and with them the order and any gap."]}, "run_times": {"this_property": ["The learned potential PET-OMat, first guess at the structure, which DFT may not use (22 atoms): 10 s on 4 vCPUs (AMD EPYC).", "The learned potential PET-OMat, screening and relaxations of candidate slabs, 3 runs (at most 96 atoms): from 4.7 min (1 face) to 12 min (13 faces) on 16 vCPUs, summing to 25 min.", "Our DFT code, r²SCAN single point, 26 runs (spin-polarised): from 14 s (22 atoms, 120 k-points) to 15 min (66 atoms, 72 k-points, cell with vacuum) on 16 vCPUs, summing to 1.7 h.", "Our DFT code, r²SCAN single point, 2 runs (132 atoms, 40 k-points, spin-polarised, cell with vacuum): 14 to 16 min each on 32 vCPUs.", "Our DFT code, r²SCAN relaxation in a fixed cell, 13 runs (spin-polarised, cell with vacuum): from 65 s (44 atoms, 12 k-points, 9 steps) to 20 min (88 atoms, 15 k-points, 9 steps) on 16 vCPUs, summing to 95 min.", "Our DFT code, r²SCAN single point with band energies (132 atoms, 40 k-points, bands at 17 k-points, spin-polarised, cell with vacuum): 19 min on 32 vCPUs (Intel Xeon).", "Our DFT code, r²SCAN single point with band energies (22 atoms, 36 k-points, bands at 1 k-point, spin-polarised): 41 s on 4 vCPUs (Intel Xeon).", "Our DFT code, r²SCAN single point with band energies, 5 runs (spin-polarised): from 31 s (22 atoms, 64 k-points, bands at 1 k-point) to 9.0 min (66 atoms, 81 k-points, bands at 13 k-points, cell with vacuum) on 16 vCPUs, summing to 28 min.", "Our DFT code, HSE06 single point with band energies (22 atoms, 36 k-points, bands at 3 k-points, spin-polarised): 7.5 min on 16 vCPUs (AMD EPYC).", "Our DFT code, HSE06 single point, unfinished, 3 runs (88 atoms, 6 k-points, spin-polarised, cell with vacuum): 5.0 to 5.1 h each on 32 vCPUs, summing to 15 h.", "Our DFT code, HSE06 single point, unfinished (44 atoms, 16 k-points, spin-polarised, cell with vacuum): 5.0 h on 16 vCPUs (Intel Xeon).", "Our DFT code, HSE06 single point (44 atoms, 9 k-points, spin-polarised, cell with vacuum): 74 min on 16 vCPUs (Intel Xeon).", "Together these used 677 vCPU-hours.", "These runs were for 6 cuts of its faces together."]}}